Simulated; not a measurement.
{"material": "R-3m Bi(0001) on Fm-3m NiSi₂(111)", "family": "joints between two conductors", "design": {"substrate": "NiSi2", "film": "Bi", "fit": 1}, "method": "One abrupt interface between two stoichiometric slabs in vacuum, at 0 K, with the film strained to the substrate. Indices are on the axes of each space group's standard setting. Each crystal was relaxed beforehand in r²SCAN+rVV10 in VASP. The learned potential PET-MAD ranked its faces and endings, and with D3 chose the arrangement, and but for magnetic metals and some other magnets set the film's thinning and inner displacements and each slab's far face, which DFT holds as they are. r²SCAN+rVV10 in our DFT code (PAW, 480 eV, dipole correction) relaxed up to 6 Å on each side of the interface, and the same atoms of each slab alone, for up to three pairs of endings. The values are those of the pair with the highest work of separation less the cost of its two cuts, which is the potential's less what the bare slabs gain in DFT.", "check_against_measurements": {"summary": "The works were compared with published values for 30 pairs. The 6 pairs of solid elements, whose values rest on estimated surface energies, were 0.27 J/m² off (root mean square), but the 24 of a metal on a carbide, nitride or boride, mostly measured as liquid drops and then raised by 28% (the median by which the solid metals' calculated surface energies exceed their liquids' measured surface tensions), were 1.3 J/m² too high on average, and their differences hardly beat predicting none (1.15 against 1.26 J/m²). The work functions of 41 faces, nearly all of elements, were 0.31 eV off, and 0.11 eV too low on average. Works between other compounds, and the distance, are unchecked. About a fifth of the library was added after this comparison: most of its magnets, ordered alloys and semimetals, every crystal of over 24 atoms, and those with Pr, Nd or a noble gas.", "properties": {"work of separation": {"bar": "missed, with an error in a change of 1.18 J/m², against a bar of 0.45 and 1.44 for predicting no change", "least_change_taken_as_resolved": "1.45 J/m²"}, "contact potential": {"bar": "missed, with an error in a change of 0.41 eV, against a bar of 0.30 and 0.82 for predicting no change", "least_change_taken_as_resolved": "0.45 eV"}}}, "warnings": ["Nothing tests how far the two crystals would react in time, or whether this interface could be grown. Other faces, endings or oxygen contents can give very different values."], "caution": "Some of these results are doubtful; see the notes after them.", "substrate": {"formula": "NiSi2", "space_group": "Fm-3m", "lattice_lengths_A": [5.375, 5.375, 5.375], "face": "(111)", "cells_in_the_ending": 1, "outer_planes_before_relaxing": "Si, Ni at 0.8 Å, Si at 1.6 Å", "on_the_relaxed_bare_face": "each element's outermost atom lies at a depth of 0.0 Å for Si and 0.7 Å for Ni", "bare_work_function_eV": 4.66}, "film": {"formula": "Bi", "space_group": "R-3m", "lattice_lengths_A": [4.524, 4.524, 12.052], "face": "(0001)", "cells_in_the_ending": 1, "outer_planes_before_relaxing": "Bi, Bi at 1.6 Å", "note": "The lattice lengths are the unstrained crystal's, and the bare levels the strained film's.", "bare_work_function_eV": 3.89}, "fit": "3 cells of Bi(0001) on 4 of NiSi₂(111), with [1-100] along [10-1], in 50.0 Å² and 66 atoms; the film is strained by −3.0% and −3.0% in the plane and +4.5% along its normal", "values": {"work_of_separation_J_per_m2": 0.7, "shortest_distance_across_A": 2.8, "contact_potential_eV": -0.77}, "standard_errors": {}, "definitions": {"work_of_separation_J_per_m2": "The energy to part the interface into two relaxed slabs, with the film still strained.", "shortest_distance_across_A": "The shortest distance between an atom of the substrate and one of the film.", "contact_potential_eV": "The film's work function less the substrate's, on the bare faces that join."}, "search": ["the learned potential PET-MAD, with D3's dispersion, relaxed 32 placings, and has a work of separation of 0.76 J/m² for this one", "NiSi₂ ends, before relaxing and in one cell of its face, in Si, Ni at 0.8 Å, Si at 1.6 Å", "Bi ends, before relaxing and in one cell of its face, in Bi, Bi at 1.6 Å"], "other_endings": [], "bonding": "shortest distance across 2.80 Å (Bi–Si, the film's atom first); contacts within 1.17 times their covalent radii and 0.7 Å of both atoms' shortest: Bi–Si 2.0 per nm² at 2.80 Å, Bi–Ni 2.0 per nm² at 2.99 Å", "structure": {"cell_A": [[7.601, 0.0, 0.0], [-3.8, 6.582, 0.0], [0.0, 0.0, 38.4]], "symbols": "Si Ni Si Si Ni Si Si Ni Si Si Ni Si Si Ni Si Si Ni Si Si Ni Si Si Ni Si Si Ni Si Si Ni Si Si Ni Si Si Ni Si Si Ni Si Si Ni Si Si Ni Si Si Ni Si Bi Bi Bi Bi Bi Bi Bi Bi Bi Bi Bi Bi Bi Bi Bi Bi Bi Bi", "substrate_atoms": 48, "positions_from_the_learned_potential_A": [[-0.0, 2.2, 7.51], [7.6, 0.0, 8.27], [1.9, 1.1, 8.99], [7.6, 0.0, 10.56], [1.9, 1.1, 11.35], [-0.0, 2.2, 12.1], [1.9, 1.1, 13.66], [-0.0, 2.19, 14.41], [3.8, 6.58, 15.18], [0.0, 2.19, 16.76], [3.78, 6.57, 17.45], [1.86, 1.1, 18.29], [-1.9, 5.49, 7.51], [5.7, 3.3, 8.27], [-0.0, 4.39, 8.99], [5.7, 3.29, 10.56], [-0.0, 4.39, 11.35], [-1.9, 5.49, 12.1], [-0.0, 4.39, 13.66], [-1.9, 5.49, 14.42], [-1.9, 3.29, 15.18], [-1.89, 5.49, 16.79], [-1.89, 3.3, 17.45], [0.02, 4.35, 18.29], [3.8, 2.2, 7.51], [3.8, 0.0, 8.27], [5.7, 1.1, 8.99], [3.8, 0.0, 10.56], [5.7, 1.1, 11.35], [3.8, 2.2, 12.1], [5.7, 1.1, 13.66], [3.8, 2.19, 14.42], [3.8, 0.0, 15.18], [3.81, 2.18, 16.79], [-0.0, 6.58, 17.44], [5.72, 1.13, 18.29], [1.9, 5.49, 7.51], [1.9, 3.3, 8.27], [3.8, 4.39, 8.99], [1.9, 3.29, 10.56], [3.8, 4.39, 11.35], [1.9, 5.49, 12.1], [3.8, 4.39, 13.66], [1.9, 5.48, 14.42], [1.9, 3.29, 15.18], [1.88, 5.48, 16.79], [1.91, 3.28, 17.45], [3.8, 4.38, 18.25], [5.08, 2.17, 30.89], [2.55, 2.17, 29.22], [3.82, 4.37, 26.6], [5.09, 2.19, 24.91], [6.25, 0.06, 22.47], [3.81, 4.37, 21.02], [1.28, 4.37, 30.89], [-1.25, 4.37, 29.22], [0.02, 6.56, 26.6], [1.3, 4.34, 24.91], [2.54, 2.05, 22.48], [0.01, 6.56, 20.4], [-2.52, 6.56, 30.89], [2.55, 6.56, 29.22], [0.02, 2.18, 26.6], [-2.55, 6.56, 24.91], [-1.13, 4.43, 22.47], [0.02, 2.17, 20.78]], "relaxed_positions_A": [[-0.0, 2.2, 7.51], [7.6, 0.0, 8.27], [1.9, 1.1, 8.99], [7.6, 0.0, 10.56], [1.9, 1.1, 11.35], [-0.0, 2.2, 12.1], [1.9, 1.09, 13.67], [0.0, 2.19, 14.42], [3.8, 6.58, 15.22], [0.01, 2.19, 16.8], [3.8, 6.57, 17.48], [1.88, 1.09, 18.28], [-1.9, 5.49, 7.51], [5.7, 3.3, 8.27], [-0.0, 4.39, 8.99], [5.7, 3.29, 10.56], [-0.0, 4.39, 11.35], [-1.9, 5.49, 12.1], [0.0, 4.38, 13.67], [-1.9, 5.48, 14.43], [-1.9, 3.29, 15.22], [-1.9, 5.48, 16.82], [-1.89, 3.29, 17.48], [0.02, 4.36, 18.29], [3.8, 2.2, 7.51], [3.8, 0.0, 8.27], [5.7, 1.1, 8.99], [3.8, 0.0, 10.56], [5.7, 1.1, 11.35], [3.8, 2.2, 12.1], [5.7, 1.1, 13.67], [3.8, 2.19, 14.42], [3.8, -0.0, 15.2], [3.81, 2.18, 16.82], [0.0, 6.58, 17.44], [5.71, 1.11, 18.28], [1.9, 5.49, 7.51], [1.9, 3.3, 8.27], [3.8, 4.39, 8.99], [1.9, 3.29, 10.56], [3.8, 4.39, 11.35], [1.9, 5.49, 12.1], [3.8, 4.39, 13.67], [1.9, 5.48, 14.43], [1.9, 3.29, 15.22], [1.9, 5.47, 16.82], [1.91, 3.28, 17.48], [3.81, 4.38, 18.25], [5.08, 2.18, 30.95], [2.54, 2.18, 29.29], [3.82, 4.38, 26.66], [5.09, 2.21, 24.97], [6.25, 0.07, 22.5], [3.82, 4.39, 21.06], [1.28, 4.37, 30.95], [-1.26, 4.37, 29.29], [0.01, 6.57, 26.66], [1.3, 4.35, 24.97], [2.53, 2.06, 22.48], [0.02, 6.57, 20.43], [-2.52, 6.57, 30.95], [2.54, 6.57, 29.29], [0.01, 2.18, 26.66], [-2.54, 6.57, 24.97], [-1.13, 4.43, 22.5], [0.01, 2.19, 20.78]], "largest_force_eV_per_A": 0.011}, "notes_on_the_results": {"warnings": ["Bi has few states at its Fermi level, which its faces, strain or doping can therefore move, and it's calculated without spin–orbit coupling."]}, "run_times": ["structure search with the learned potential PET-MAD and D3 (66 atoms): 80 s on 16 vCPUs (AMD EPYC).", "r²SCAN+rVV10 relaxation of a slab in our DFT code, 3 runs (18 to 66 atoms): 42 to 208 s each on 16 vCPUs (Intel Xeon).", "r²SCAN+rVV10 single point of a slab in our DFT code (66 atoms): 251 s on 60 vCPUs (Intel Xeon).", "r²SCAN+rVV10 single point of a slab in our DFT code, 2 runs (18 to 48 atoms): 148 to 330 s each on 16 vCPUs (Intel Xeon)."]}